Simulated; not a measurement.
{"formula": "NaIn3Cr2Cl9", "space_group": "C2/m", "property": "refractive index and optical absorption", "method": {"name": "r²SCAN+U+rVV10 by independent particles, moved to HSE06's gap, without excitons, local fields, phonons or spin–orbit coupling", "program": "dft", "known_error": "We have no test on magnets, and in our tests on 54 other crystals with direct gaps over 1.2 eV, it missed the refractive index measured below the gap by 3% on average."}, "notes": ["In a magnet one shift for all transitions is crude, and those within an ion's own shell, which colour many such crystals, are missing.", "Spin–orbit coupling, which is left out, may change the gap and this spectrum.", "HSE06 can hold up moments and open a false gap in a compound that is really a metal, as many with one d electron or a mixed valence are.", "The onsets share the error of HSE06's gap. In our tests on 44 magnetic insulators of 3d metals, HSE06 missed the measured gap, mostly an edge of absorption, by 0.7 eV on average, and was usually too wide.", "Coordinates of k are in the reciprocal axes of the conventional cell.", "The remaining notes are on the crystal's structure and ground state.", "In our tests on five chlorides and bromides, the gap in r²SCAN with a U was up to 1.5 eV too narrow.", "r²SCAN+U+rVV10 can choose the wrong magnetic order, or give one to a crystal that really has none."], "caution": "Some of these results are doubtful; see the notes after them.", "structure": {"cell": {"a": 12.265, "b": 6.941, "c": 8.619, "beta": 90.56}, "sites": [["Na", "2a", 0, 0, 0], ["In", "2c", 0, 0, 0.5], ["In", "4i", 0.3241, 0, 0.1395], ["Cr", "4i", 0.3343, 0, 0.6611], ["Cl", "2d", 0, 0.5, 0.5], ["Cl", "4f", 0.25, 0.25, 0.5], ["Cl", "4i", 0.1729, 0, 0.8242], ["Cl", "8j", 0.0885, 0.2608, 0.1833]], "relaxed_in": "r²SCAN+U+rVV10 (U = 1 eV on Cr)", "starting_structure": "a calculated one from the Alexandria database"}, "values": {"refractive_index_at_long_wavelengths": 2.75, "electronic_permittivity": 7.58, "refractive_index_at_589_nm": 1.9, "refractive_index_at_589_nm_by_polarisation": {"at 44° from a": 1.26, "at 44° from c": 2.12, "along b": 2.19}, "birefringence_at_long_wavelengths": 1.29, "birefringence_at_589_nm": 0.938, "abbe_number": null, "onset_of_direct_absorption_at_1_per_μm_eV": 0.54, "onset_above_band_gap_eV": 0.02, "onset_of_direct_absorption_at_10_per_μm_eV": 0.73, "direct_absorption_at_589_nm_per_μm": 1.9, "efficiency_of_an_ideal_solar_cell_0.5_μm_thick_by_direct_absorption_percent": 14.3}, "ground_state": {"method": "r²SCAN+U+rVV10", "program": "dft", "energy_above_hull_meV_per_atom": 49, "magnetic_order": "ferromagnetic", "kind_of_order_is_decided_in_this_method": false}, "notes_on_the_results": {"notes": ["Every transition is moved up by 0.25 eV, which makes the least direct gap 0.52 eV, as in HSE06. That is also its band gap.", "The transition across r²SCAN+U+rVV10's least direct gap, at the zone-boundary point k = (1, 0, −0.5), is weak: its Kane energy 2|p|²/m is 0.62 eV, as a mean over polarisations. No transition at that point up to 3.0 eV higher has a mean Kane energy of 1 eV.", "Some polarisation reaches 1 per μm at 0.52 eV, and at 0.80 eV all of them do, a spread of 0.28 eV. The first polarisation lies at 29° from a and the last at 22° from c, 82° apart.", "Up to 8 eV, the mean ε₂, smoothed by 0.1 eV, has peaks of 8.3 at 0.8 eV, 2.2 at 1.5 eV, 0.80 at 3.5 eV and 8.7 at 5.7 eV.", "Light of 589 nm lies above the direct gap, so the index there is the real part of a complex one, which we haven't tested and which can change fast with the wavelength. The mean index rises by 0.3516 from 656 to 486 nm, for an Abbe number of 2.6, which doesn't count, since the crystal absorbs at or near those wavelengths.", "Sunlight (AM1.5G) offers 66.2 mA/cm² above the band gap of 0.52 eV, of which a film 500 nm thick on a mirror, with no reflection at its front, absorbs 60.4. With only the radiative loss of a perfect absorber with that gap, a film's efficiency would be 14.3%.", "Where absorption is strong near so narrow a direct gap, a small error in that gap changes the index greatly, even at long wavelengths. So the index, the permittivity and any birefringence may be far off.", "The remaining notes are on the crystal's structure and ground state.", "The crystal's relaxation began in space group P-3m1 with 15 atoms in the primitive cell, and didn't keep that symmetry.", "The magnetic order is undecided, since the lowest states are too close to rank with confidence."]}, "run_times": {"this_property": ["HSE06 single point with band energies, 2 runs (15 atoms, 18 k-points, spin-polarised): 48 s (bands at 5 k-points) and 57 s (bands at 6 k-points) on 16 vCPUs (Intel Xeon).", "PBEsol+U single point (15 atoms, 9 k-points, spin-polarised): 9 s on 4 vCPUs (Intel Xeon).", "HSE06 single point (15 atoms, 18 k-points, spin-polarised): 34 s on 16 vCPUs (Intel Xeon).", "r²SCAN+U+rVV10 single point with independent-particle optics (15 atoms, 120 k-points, 60-point k-mesh for the optics, 151 bands, k·p interpolation between the k-points, spin-polarised): 89 s on 16 vCPUs (Intel Xeon).", "r²SCAN+U+rVV10 single point with independent-particle optics (15 atoms, 120 k-points, 1 k-point for the optics, 30 empty bands, spin-polarised): 58 s on 16 vCPUs (Intel Xeon).", "Together these used 77 vCPU-minutes."]}}